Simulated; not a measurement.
{"material": "amorphous B₈₀Si₁₁N₉ at 1.850 g/cm³", "nominal_atomic_percent": {"B": 80.0, "N": 9.0, "Si": 11.0}, "how_its_cells_were_made": "Learned potentials (NEPs) cooled 6 melts of about 100 atoms (starting temperature 2500 to 3100 K) at 5.5 to 6.7 K/ps, at the stated density. Of several coolings of each, the amorphous one of lowest energy was annealed by the learned potential PET-MAD. The amorphous ones were 5 from NEP89 and 1 from the NEP fitted to PBEsol. VASP, in r²SCAN+rVV10 without spin, then relaxed each glass's atoms at 0 K. Springs hindered gas molecules from forming while it was hot. The density is an input. So fast a quench leaves far more dangling bonds than a real film has, and the composition may really crystallise or unmix.", "cell": "Number 5 of 5. One cell's values scatter about the glass's.", "atoms_in_the_cell": {"B": 81, "N": 9, "Si": 11}, "structure": {"method": "A learned potential's quench, last relaxed in r²SCAN+rVV10 by our DFT code.", "cubic_cell_side_angstrom": 10.556, "positions_angstrom": {"B": [[7.45, 9.55, 1.31], [0.18, 6.94, 9.43], [6.73, 8.96, 4.36], [8.23, 8.63, 5.49], [8.84, 2.78, 4.89], [5.79, 4.92, 1.48], [8.37, 9.26, 7.12], [10.33, 1.71, 4.89], [5.31, 6.47, 5.3], [5.32, 5.38, 6.73], [5.85, 4.57, 10.36], [4.18, 5.7, 8.01], [6.44, 4.08, 6.52], [4.56, 6.13, 1.92], [3.57, 8.84, 5.15], [4.12, 3.55, 4.66], [7.68, 0.78, 8.42], [4.27, 0.6, 0.93], [9.34, 6.01, 9.5], [6.03, 3.46, 9.05], [8.18, 0.44, 6.77], [8.08, 9.97, 4.36], [7.49, 8.69, 10.28], [4.36, 0.61, 4.39], [8.17, 2.92, 1.87], [7.45, 2.29, 9.21], [4.59, 6.26, 9.53], [3.9, 6.48, 6.65], [3.91, 6.89, 0.41], [7.47, 3.88, 8.21], [3.94, 0.89, 6.13], [3.65, 7.19, 5.19], [9.02, 4.58, 8.38], [8.89, 7.43, 3.43], [4.23, 5.17, 0.4], [6.95, 1.88, 2.56], [9.64, 4.33, 10.19], [8.54, 1.05, 5.2], [5.24, 8.5, 5.3], [8.79, 5.61, 0.53], [9.35, 8.9, 3.97], [5.66, 1.83, 1.25], [6.89, 7.38, 5.05], [9.54, 8.98, 8.41], [10.15, 2.82, 3.72], [4.03, 2.21, 1.63], [5.31, 4.76, 5.08], [6.25, 6.63, 2.01], [7.85, 9.57, 8.86], [5.07, 7.76, 1.29], [1.62, 5.01, 10.46], [3.51, 2.69, 6.19], [5.16, 7.81, 10.08], [5.16, 9.74, 4.07], [6.59, 7.39, 0.35], [6.86, 10.1, 7.54], [7.16, 7.3, 3.31], [3.34, 0.86, 2.35], [0.86, 2.77, 9.9], [1.34, 9.19, 9.09], [6.53, 0.42, 1.49], [7.91, 8.86, 2.86], [6.51, 2.76, 10.53], [2.4, 0.81, 9.83], [9.13, 3.77, 3.02], [6.09, 3.22, 5.05], [7.09, 5.75, 0.65], [2.51, 7.28, 10.11], [6.35, 3.3, 1.65], [8.34, 2.85, 0.16], [3.76, 2.17, 3.47], [7.88, 6.71, 10.05], [9.21, 0.06, 8.08], [4.81, 2.07, 5.12], [7.86, 5.82, 8.51], [3.0, 3.0, 0.51], [2.95, 10.41, 5.09], [7.2, 2.35, 4.17], [2.65, 0.79, 3.76], [0.07, 0.75, 8.75], [9.14, 2.98, 9.17]], "N": [[2.92, 4.43, 0.29], [10.39, 2.13, 9.09], [0.12, 8.34, 8.94], [2.1, 2.16, 10.26], [3.7, 0.23, 10.16], [0.52, 4.07, 10.38], [2.54, 8.51, 9.38], [1.38, 6.41, 10.05], [1.31, 0.09, 9.1]], "Si": [[1.85, 1.67, 5.41], [4.91, 9.89, 7.08], [9.12, 5.71, 2.5], [8.58, 4.17, 6.37], [4.1, 9.3, 9.27], [8.6, 0.88, 1.58], [4.42, 3.7, 7.73], [9.85, 0.22, 3.59], [7.26, 6.14, 6.62], [5.11, 9.56, 2.09], [3.94, 5.71, 3.81]]}}, "density": {"method": "It's an input.", "g_per_cm3": 1.85}, "pressure": {"method": "The static pressure at that density, in r²SCAN+rVV10 by our DFT code.", "known_error": "It was within 1.5 GPa of VASP's in 19 films. It depends on the quench, and isn't a prediction of a deposited film's stress.", "gpa": -4.2}, "thermal_conductivity": {"method": "Calculated by the harmonic theory of Allen and Feldman, in r²SCAN+rVV10 without spin, by our plane-wave PAW DFT code. That relaxed the cell's atoms again at its volume, to 0.003 eV/Å, and found its force constants by perturbation theory, at 500 eV and the k-point (¼, ¼, ¼). They were interpolated to 4×4×4 wavevectors. The long-ranged forces of the Born charges are left out in this cell, where the filled and empty levels at that k-point, which may be a defect's, lie within 0.5 eV, and the levels there are smeared by 0.05 eV. A mode's diffusivity sums its couplings to the others by the heat flux, and we gave that sum's delta function a Gaussian's standard deviation of 1.9 meV, which is four spacings of the lower half of the modes. The modes have Bose–Einstein statistics, and the structure is frozen at every temperature. Anharmonicity, the long free paths of sound waves, any electrons' heat and a film's interfaces are left out.", "known_error": "It failed its check, and can read far too low. For 17 films of silicon nitride, silicon and carbon at room temperature, it gave a median 0.7 of the measured value, and 0.4 to 1.0 for eight in ten. It told them apart no better than one constant does. Hydrogenated silicon came out at a third of the measured value, and a bulk diamond-like carbon at under a tenth. Three carbon films read 0.8 to 1.5 at room temperature, and 0.4 to 0.9 at 100 K.", "cautions": ["Some of these results are doubtful; see the notes after them."], "at_300_k_w_per_m_k": 0.967, "along_x_y_and_z_at_300_k_w_per_m_k": [0.772, 1.28, 0.846], "by_temperature_w_per_m_k": {"100 K": 0.358, "150 K": 0.568, "200 K": 0.738, "250 K": 0.868, "300 K": 0.967, "400 K": 1.1, "500 K": 1.18, "600 K": 1.23}, "notes_on_the_results": {"cautions": ["In this cell, halving or doubling the Gaussian changes the value at 100 K by 14%."]}}, "notes_on_the_results": {"remarks": ["At this density 1 of the 6 melts ended with a large hole, or with no network that runs through the cell in all three directions, and is left out.", "The cells that count have small voids, as 4% of their volume lies over 2.5 Å from any atom."]}, "run_times": ["r²SCAN+rVV10 relaxation, perturbation theory and Allen–Feldman sums in our DFT code (101 atoms): 395 s on 16 vCPUs (AMD EPYC)."]}